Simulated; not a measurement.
{"formula": "Y2Ti2O7", "space_group": "Fd-3m", "property": "the elastic constants, and the bulk, shear and Young's moduli", "method": {"name": "small strains, starting from the crystal as relaxed in vdW-DF-cx", "program": "VASP 6.6.1", "run_in": "vdW-DF-cx", "as_run": ["VASP strained the relaxed crystal, in vdW-DF-cx."], "in_general": "The cell is strained slightly along each independent direction, its atoms are relaxed, and the elastic constants are read from the stresses, in the ground state's own method and magnetic order. The moduli are Hill's means for a dense polycrystal at 0 K. They say how a perfect crystal gives at first, and nothing of when it yields or breaks. Our DFT code, VASP or ABINIT gives the forces and stresses, and our own scripts fit the constants to them. Outside our DFT code they also relax the atoms, and they correct VASP's stress for its cutoff."}, "notes": ["VASP strained the relaxed crystal, in vdW-DF-cx."], "values": {"bulk_modulus_in_GPa": 198, "shear_modulus_in_GPa": 106, "Young's_modulus_in_GPa": 270}, "structure": {"origin_choice": 2, "cell": {"a": 10.07}, "sites": [["Y", "16c", 0, 0, 0], ["Ti", "16d", 0.5, 0.5, 0.5], ["O", "8a", 0.125, 0.125, 0.125], ["O", "48f", 0.4197, 0.125, 0.125]], "relaxed_in": "vdW-DF-cx", "starting_structure": "a measured one from the Crystallography Open Database"}, "notes_on_the_results": {"notes": ["Elastic constants in GPa (atoms relaxed under strains of about 1%): C₁₁ = 349, C₁₂ = 122, C₄₄ = 102.", "A polycrystal, by Hill's mean: bulk modulus 198 GPa, shear modulus 106 GPa, Young's modulus 270 GPa, Poisson's ratio 0.27."]}, "run_times": {"this_calculation": ["The learned potential PET-OMat, finite-difference Hessian to precondition DFT's relaxation, 2 runs (22 atoms): 11 s each on 4 vCPUs (AMD EPYC).", "VASP, vdW-DF-cx relaxation in a fixed cell for the elastic constants, 2 runs (22 atoms, 4×4×4 k-mesh): 5.3 min (2 steps) and 6.2 min (3 steps) on 32 vCPUs.", "Together these used 6.2 vCPU-hours."]}}